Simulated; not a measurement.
{"formula": "Hf2MoAu", "space_group": "P4/mmm", "property": "orbital make-up of the electronic states", "method": {"name": "r²SCAN, with Löwdin's projections of the states", "program": "our DFT code", "known_error": "In our tests on 61 crystals, our DFT code and VASP agreed within 0.05 eV on a centre and 1 point on a share nine times in ten, but another choice of orbitals often changes a share by 10 to 60% of itself, and typically moves a centre by 0.1 eV, or by 0.3 for an early metal's d and 0.7 for a metal's p."}, "notes": ["Our DFT code projects the states on free atoms' orbitals, made orthogonal by Löwdin's method, and our own script averages over energy, so counts and shares are approximate.", "A shell's centre is the mean energy of the middle 80% of its filled states, over all its element's atoms, and its marks are the means around their 10% and 90% points. Its count includes its share of the bonds, so a formally empty shell has one too.", "Energies are from the Fermi level, and states are counted down to −12 eV, or −17 for Hf 5d and Mo 4d. A shell may have gaps between its marks, so its centre is a mean and needn't be a level. Weight in a distant band can pull a mark far out, and the centre too.", "Densities of states are of both spins, and are converged to about 5%, except beside narrow peaks and in dips. Those at the Fermi level are averaged over about 0.1 eV, so beside a steep edge they take in its tail.", "The rest of the states lies in shells that aren't named, such as most elements' outer s, or in no orbital, as between the atoms. Most metals' empty p shells aren't projected on, so their neighbours' counts and shares take in part of that weight.", "These states are calculated without spin–orbit coupling, which would split Au 5d and Hf 5d."], "structure": {"cell": {"a": 3.383, "c": 6.543}, "sites": [["Hf", "2g", 0, 0, 0.2351], ["Mo", "1c", 0.5, 0.5, 0], ["Au", "1d", 0.5, 0.5, 0.5]], "relaxed_in": "r²SCAN", "starting_structure": "a calculated one from the Open Quantum Materials Database"}, "values": {"filled_shells": {"Hf 5d": {"electrons_per_atom": 3.0, "centre_eV": -2.19, "lower_mark_eV": -5.5, "upper_mark_eV": -0.5}, "Mo 4d": {"electrons_per_atom": 5.5, "centre_eV": -1.67, "lower_mark_eV": -3.3, "upper_mark_eV": -0.5}, "Au 5d": {"electrons_per_atom": 9.5, "centre_eV": -5.5, "lower_mark_eV": -6.2, "upper_mark_eV": -3.9}}, "states_at_the_fermi_level_per_eV_per_atom": 0.72, "mean_states_per_eV_per_atom_in_ranges_from_the_fermi_level": {"−1.5 to 0 eV": 1.0, "−0.3 to 0 eV": 0.69, "0 to 0.3 eV": 0.71, "0 to 1.5 eV": 0.56}, "shares_at_the_fermi_level_percent": {"Hf 5d": 46, "Mo 4d": 28, "Au 5d": 4, "the rest": 22}, "states_at_the_fermi_level_per_eV_per_atom_of_its_element": {"Hf 5d": 0.66, "Mo 4d": 0.82, "Au 5d": 0.13}}, "ground_state": {"method": "r²SCAN", "program": "our DFT code", "energy_above_hull_meV_per_atom": 0, "magnetic_order": "none"}, "notes_on_the_results": {"notes": ["Within 1.5 eV of the Fermi level the density of states, per eV and atom and averaged over about 0.1 eV, is highest (1.56) at −1.25 eV. It stays above half of that from −1.73 to −0.38 eV, which reaches beyond those 1.5 eV. Within 1.5 eV of the Fermi level it is lowest (0.31) at +1.30 eV."]}, "run_times": {"this_property": ["Our DFT code, r²SCAN single point with density of states (4 atoms, 726 k-points, 3,610-point k-mesh for the density of states): 28 s on 4 vCPUs (AMD EPYC)."]}}